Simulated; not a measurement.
{"formula": "CsK2BiCl6", "space_group": "C2/c", "property": "orbital make-up of the electronic states", "method": {"name": "r²SCAN+rVV10, with Löwdin's projections of the states", "program": "our DFT code", "known_error": "In our tests on 61 crystals, our DFT code and VASP agreed within 0.05 eV on a centre and 1 point on a share nine times in ten, but another choice of orbitals often changes a share by 10 to 60% of itself, and typically moves a centre by 0.1 eV, or by 0.3 for an early metal's d and 0.7 for a metal's p."}, "notes": ["Our DFT code projects the states on free atoms' orbitals, made orthogonal by Löwdin's method, and our own script averages over energy, so counts and shares are approximate.", "A shell's centre is the mean energy of the middle 80% of its filled states, over all its element's atoms, and its marks are the means around their 10% and 90% points. Its count includes its share of the bonds, so a formally empty shell has one too.", "Energies are from the valence-band top, and states are counted down to −17 eV. A shell may have gaps between its marks, so its centre is a mean and needn't be a level. Weight in a distant band can pull a mark far out, and the centre too.", "The shares of the highest filled and the lowest empty state are means over any states that are degenerate with them. Those within 0.3 eV can differ, since a flatter band nearby can outweigh that state.", "The rest of the states lies in shells that aren't named, such as most elements' outer s, or in no orbital, as between the atoms. Most metals' empty p shells aren't projected on, so their neighbours' counts and shares take in part of that weight.", "The empty d shell of Cs isn't projected on, so the other atoms' shares take in part of that weight.", "These states are calculated without spin–orbit coupling, which would split Bi 6p and Cs 5p.", "The remaining notes are on the crystal's structure and ground state.", "Without spin–orbit coupling, the gap in r²SCAN+rVV10 of a compound of Pb, Bi or Po can be far wider than the real one, as it is in PbTe and Bi₂Te₃.", "With spin–orbit coupling a gap in r²SCAN+rVV10 is usually too narrow, so it needn't be nearer the real one than the gap without."], "caution": "The crystal's structure or ground state is in some doubt; see the notes after the results.", "structure": {"cell": {"a": 25.567, "b": 7.695, "c": 12.699, "beta": 99.02}, "sites": [["Cs", "8f", 0.0513, 0.2298, 0.9293], ["K", "8f", 0.1584, 0.1863, 0.6418], ["K", "8f", 0.1609, 0.3203, 0.2988], ["Bi", "4c", 0.25, 0.25, 0], ["Bi", "4e", 0, 0.2829, 0.25], ["Cl", "8f", 0.0596, 0.2631, 0.443], ["Cl", "8f", 0.066, 0.0414, 0.186], ["Cl", "8f", 0.065, 0.4619, 0.6971], ["Cl", "8f", 0.1738, 0.0173, 0.9264], ["Cl", "8f", 0.1707, 0.4687, 0.0261], ["Cl", "8f", 0.2496, 0.3885, 0.8004]], "relaxed_in": "r²SCAN+rVV10", "starting_structure": "a measured one from the Crystallography Open Database"}, "values": {"filled_shells": {"Cs 5p": {"electrons_per_atom": 6.0, "centre_eV": -6.37, "lower_mark_eV": -6.5, "upper_mark_eV": -6.2}, "K 3p": {"electrons_per_atom": 6.0, "centre_eV": -11.92, "lower_mark_eV": -12.0, "upper_mark_eV": -11.8}, "Bi 6s": {"electrons_per_atom": 2.0, "centre_eV": -8.71, "lower_mark_eV": -12.9, "upper_mark_eV": -1.0}, "Bi 6p": {"electrons_per_atom": 1.8, "centre_eV": null, "lower_mark_eV": null, "upper_mark_eV": -3.0}, "Cl 3p": {"electrons_per_atom": 5.6, "centre_eV": -1.6, "lower_mark_eV": -3.0, "upper_mark_eV": -0.8}}, "shares_within_0.3_eV_of_the_valence_band_top_percent": {"Cl 3p": 84, "Bi 6s": 15, "the rest": 1}, "shares_within_0.3_eV_of_the_conduction_band_bottom_percent": {"Bi 6p": 63, "Cl 3p": 23, "the rest": 14}, "shares_of_the_highest_filled_state_percent": {"Cl 3p": 84, "Bi 6s": 15, "the rest": 1}, "shares_of_the_lowest_empty_state_percent": {"Bi 6p": 61, "Cl 3p": 20, "the rest": 20}}, "ground_state": {"method": "r²SCAN+rVV10", "program": "our DFT code", "energy_above_hull_meV_per_atom": 0, "magnetic_order": "none"}, "notes_on_the_results": {"notes": ["Part of Bi 6p lies far down, among the s bands, which pull its lower mark down to −14.0 eV, and can pull its centre too, which comes out at −4.59 eV, so neither is given as a value.", "The highest energy at which Cs 5p holds most of the states is −6.29 eV, and the next band begins 2.75 eV above that. The highest energy at which K 3p holds most of the states is −11.79 eV, and the next band begins 2.50 eV above that.", "The remaining notes are on the crystal's structure and ground state.", "The ground state's band edges weren't searched for again with spin–orbit coupling, so its gap with that may be too wide."]}, "run_times": {"this_property": ["Our DFT code, r²SCAN+rVV10 single point with density of states (40 atoms, 48 k-points, 320-point k-mesh for the density of states): 6.1 min on 16 vCPUs (AMD EPYC)."]}}